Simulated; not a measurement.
{"formula": "CsAsSe2", "space_group": "Pbca", "property": "point defect", "of": {"defect": "interstitial H"}, "method": {"name": "r²SCAN+rVV10 supercell at one k-point, searched from several starting structures in PBEsol, corrected for its size, and set against HSE06's band edges", "program": "VASP 6.6.1, with our DFT code for the band edges and the permittivity, and pydefect 0.10.1 for the correction", "known_error": "Hydrogen's levels were 0.07 eV from measured ones on average in eight semiconductors; formation energies were 0.5 eV off for Schottky and Frenkel pairs, nearly all in halides, and a like calculation of neutral oxygen vacancies was 0.8 eV off."}, "notes": ["Charges from +1 to −1 were calculated, in a supercell of 64 atoms whose images lie 11.8 Å apart. There, at one mean-value k-point, away from Γ, VASP relaxed 13 defect structures with PBEsol, and then, with r²SCAN+rVV10, the best at each charge that the defect held. A relaxation stops, often at its first step in the second functional, once it is predicted to gain under 4 meV more in the first or 8 meV in the second, and that gain is counted. One that runs out of steps may have up to 50 meV left. The size correction (after Kumagai and Oba) uses a static permittivity of 6.9 to 9.1 by axis.", "H₂ is taken as no richer than at 1000 K and 1 bar, and all else is at 0 K.", "Only its likeliest places were calculated, so a lower one may have been missed. Only the nearest neighbours are listed, so longer bonds may be left out.", "The remaining notes are on the crystal's structure and ground state.", "A real form can lie above another if it is made at high pressure or temperature. DFT can also misrank two forms, as r²SCAN puts rutile above anatase, and hcp Co above bcc.", "The gap in r²SCAN+rVV10 is typically 20 to 30% too narrow, by our tests."], "caution": "Some of these results are doubtful; see the notes after them.", "structure": {"cell": {"a": 6.806, "b": 9.651, "c": 16.533}, "sites": [["Cs", "8c", 0.1352, 0.1953, 0.0767], ["As", "8c", 0.2379, 0.0294, 0.2847], ["Se", "8c", 0.0155, 0.6323, 0.7153], ["Se", "8c", 0.1353, 0.029, 0.4184]], "relaxed_in": "r²SCAN+rVV10", "starting_structure": "a measured one from the Crystallography Open Database"}, "values": {"host_band_gap_eV": 2.0, "stable_charges": [1, -1], "further_charges_may_be_stable": true, "transition_levels": [{"charges": "+1/-1", "above_valence_band_eV": 0.88, "below_conduction_band_eV": 1.12}], "formation_energy_with_fermi_level_at_valence_band_top_eV": {"+1": 0.64, "-1": 2.4}, "formation_energy_with_fermi_level_in_mid_gap_eV": 1.4, "growth_for_these_energies": {"favours_the_defect": "most", "chemical_potentials_from_elements_at_0_K_eV": {"H": -0.71}, "in_equilibrium_with": ["H₂ gas at 1000 K and 1 bar"]}}, "ground_state": {"method": "r²SCAN+rVV10", "program": "our DFT code", "energy_above_hull_meV_per_atom": 7, "magnetic_order": "none"}, "notes_on_the_results": {"notes": ["Aligned by the mean electrostatic potential, HSE06's valence-band top lies 0.20 eV below r²SCAN+rVV10's, and its conduction-band bottom 0.25 eV above r²SCAN+rVV10's, whose gap is 1.54 eV with the supercell's settings. Unless it is said below, a deep level stays put while those edges move, so its depth changes by that edge's shift.", "The level (+1/−1) takes more than one electron at once, but there the charge 0 lies 0.02 eV higher with its hole self-trapped (and its self-interaction taken out), so near that a negative U isn't shown.", "At a charge of +1, it has 1 Se at 1.50 Å. At a charge of −1, it has 1 As at 1.54 Å, and one Se atom has moved 0.7 Å away from it.", "The following capture's numbers are only for information, and aren't settled, since one of its two states is never stable. At a charge of 0 the defect can capture an electron from the conduction-band bottom, which frees 1.14 eV. The atoms then move, by 6.0 amu^½ Å in mass-weighted distance, and give 0.70 eV to phonons, so the emission peaks at 0.44 eV. Of that relaxation, 0.09 eV is the correction for the cell's size, mostly for the ions' polarisation beyond it. The motion and its forces are only those within the cell. By the forces that set off that motion, the phonons' mean energy is 47 meV, and so the Huang–Rhys factor is 15. That makes the band 0.43 eV wide at half its height in the cold, and 0.50 eV at 300 K. The two states' parabolas cross 0.07 eV up, which is the classical barrier to capture without light. Any error in HSE06's gap passes into these energies. This capture is at the level (0/−1), 0.86 eV above the valence-band top and 1.14 eV below the conduction-band bottom. That isn't among the levels above, since the state at a charge of 0 misses being stable by 0.02 eV where it comes nearest. In that state the hole traps itself. 27% of its orbital is on one As, with 34% in all on three Se and 13% on another As, up to 5.5 Å away. The first As's bond to H, of 1.54 Å, lengthens by 0.46 Å, and its 2 bonds to Se, of 2.34 to 2.48 Å, shorten by 0.05 Å. The As moves 0.39 Å relative to those neighbours. A bond forms between one H and one Se, which close from 2.52 to 1.62 Å.", "With the Fermi level at the valence-band top, the formation energy is 1.53 eV at a charge of 0. By these runs that charge is never stable.", "The remaining notes are on the crystal's structure and ground state.", "The crystal lies 7 meV per atom above another structure of this formula, a measured one (COD 2208447) in space group P2_1/c."]}, "run_times": {"this_property": ["Our DFT code, r²SCAN single point (32 atoms, 12 k-points): 24 s on 4 vCPUs (AMD EPYC).", "Our DFT code, r²SCAN single point (32 atoms, 40 k-points): 21 s on 16 vCPUs (AMD EPYC).", "Our DFT code, r²SCAN single point with band energies, 3 runs (32 atoms): from 23 s (12 k-points, bands at 18 k-points) to 31 s (12 k-points, bands at 39 k-points) on 16 vCPUs, summing to 80 s.", "Our DFT code, HSE06 single point with band energies (32 atoms, 6 k-points, bands at 2 k-points): 4.2 min on 32 vCPUs (Intel Xeon).", "Our DFT code, r²SCAN DFPT Γ-point phonons, permittivity and Born charges with their ground state (32 atoms, 18 k-points, further k-points of its own for the field's response): 8.1 min on 16 vCPUs (Intel Xeon).", "pydefect, finite-size charge corrections, 18 runs: 2 to 4 s each on 4 vCPUs (AMD EPYC), summing to 46 s.", "Its runs, timed or not, include those on the perfect crystal, and any on an element, but not those behind its hull of competing phases."]}}